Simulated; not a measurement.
{"kind": "a ferroelectric domain wall in a random alloy", "material": "Hf₀.₈₃₃La₀.₀₈₃Ta₀.₀₈₃O₂", "phase": "the polar orthorhombic phase (Pca2₁), with its long axis a, its polar and spacer layers of oxygen stacked along b, and its polar axis c. Its non-polar parent is taken as the cubic fluorite", "condition": "on its own relaxed lattice", "wall": "180° wall on (010), with the tetragonal pattern kept and the polar layers in register", "domains": "B is A under the operation (−a,b,−c) about a cation's site of the cubic fluorite. The tetragonal pattern is the oxygen columns' alternating shift along a.", "route": "As the wall moves, each oxygen stays within its own tetrahedron of cations.", "method": "Plane-wave PAW DFT at 0 K, with no applied field and no zero-point energy, in the DFT code, whose builds are named with the runs below. The main method is r²SCAN+rVV10, on whose forces the structures were relaxed. The periodic cell has 216 sites and two walls, and is 46 Å long. It holds one random arrangement (number 1), with the guests spread evenly over the planes, and its lattice is the single domain's, relaxed in the host's shape. The wall's energy is the mean of four walls, from two cells in which the domains have changed places, so that the alloy's local preference for either domain cancels. One wall was then put at four places, 5.1 Å apart, which climbing elastic bands join. The learned potential PET-MAD proposed starts and steps. It relaxed 6 shaken copies of each single domain, 11 of each place of the wall and several starting paths for each band, and DFT tried the lowest. A copy of a single domain in which a row had reversed wasn't counted, though in a rich alloy one can be lower. The values in r²SCAN, PBEsol, LDA and HSE06 are single points on the main method's structures, stretched as each one's lattice of the pure host is, which tend to agree better than separate relaxations would. At this wall the LDA can favour the form halfway through a step, where it usually has no point. So its barriers, which count from a band's ends, can lie far under its highest climbs, as they did by 21 to 69% in three alloys that are rich in Zr. In a rich alloy the pure host's stretch leaves the other methods under stress. The DFT code's energies are on a shifted 2×2×1 k-mesh, at a cutoff of 540 eV (510 in HSE06). Its search for lower electronic states was on for each of those points, which were closed shells, without spin. No mean is given in the LDA.", "numerical_checks": "One arrangement in a small cell is only a sample. Along one series of AlScN the wall's energy strayed from a smooth trend by up to about 20%. Barriers hold only for the cell that is named, since in AlN eight lone defects' effects on one changed by 100% of their mean size, on average, in a cell of twice the area.", "series": ["The 180° wall on (010), with the tetragonal pattern kept and the polar layers in register, moving so that each oxygen stays within its own tetrahedron of cations, in HfO₂ alloyed with La and Ta in the ratio 1:1, in arrangement 1, changing the share of its Hf that is replaced", "The 180° wall on (010), with the tetragonal pattern kept and the polar layers in register, moving so that each oxygen stays within its own tetrahedron of cations, in HfO₂ with about 17% of its Hf replaced, in arrangement 1, changing the guests"], "lab_check": "No measured wall energy, barrier or binding energy was found for HfO₂ or ZrO₂, so these values are unchecked. Of the first twelve 180° walls calculated in Hf₀.₅Zr₀.₅O₂, the main method's lowest is the one that is locally Pbca, which is the one that has been imaged (PMC8814215). That is a weak test, since earlier calculations agree. A preprint's line scans find more La at two of HfO₂'s walls than in the domains (arXiv:2603.15041), and our mark, set beforehand, was that La paired with a vacancy binds by over 0.05 eV at more than half of the walls. It does so at four of the six that were calculated, one of them by only 0.07 eV, and the other two give no binding, since the vacancy hops. That too is weak, as it tests only a sign, and our rule for telling a hop was settled after those runs.", "wall_energy_mJ_per_m2": {"r²SCAN+rVV10": 302, "r²SCAN": 264, "PBEsol": 281, "HSE06": 250}, "mean_barrier_of_the_three_steps_in_both_directions_mJ_per_m2": {"r²SCAN+rVV10": 86, "r²SCAN": 80, "PBEsol": 70, "HSE06": 71}, "frame": "The wall lies in the xy plane, with the domain A above it and B below, and a step moves it upwards, so that B grows. From the non-polar parent, A's cations are shifted against its anions towards +x, and B's towards −x, and at a 90° wall both towards +z as well. A row is a line of atoms along x.", "steps": [{"band": 1, "cations_beside_the_oxygens_that_move": {"Hf": 7, "La": 1}, "barrier_upwards_and_downwards_eV": {"r²SCAN+rVV10": [0.042, 0.219], "r²SCAN": [0.064, 0.18], "PBEsol": [0.019, 0.144], "HSE06": [0.05, 0.099]}}, {"band": 2, "cations_beside_the_oxygens_that_move": {"Hf": 6, "Ta": 1, "La": 1}, "barrier_upwards_and_downwards_eV": {"r²SCAN+rVV10": [0.221, 0.509], "r²SCAN": [0.204, 0.467], "PBEsol": [0.163, 0.427], "HSE06": [0.182, 0.438]}}, {"band": 3, "cations_beside_the_oxygens_that_move": {"Hf": 7, "Ta": 1}, "barrier_upwards_and_downwards_eV": {"r²SCAN+rVV10": [0.184, 0.549], "r²SCAN": [0.167, 0.541], "PBEsol": [0.166, 0.487], "HSE06": [0.15, 0.526]}}], "in_r²SCAN+rVV10": {"lattice_Å": {"a": 5.269, "b": 5.062, "c": 5.092}, "shift_between_the_domains_as_a_share_of_the_pure_host's": 0.97, "wall's_area_in_the_cell_Å2": 53.7, "pure_host's_wall_energy_mJ_per_m2": 420, "bonds_and_charges": {"about": "An ion's neighbours are the counter-ions within 1.27 times the mean of its three shortest bonds.", "in_a_single_domain": {"O": {"least_and_most_Bader_charge": [-1.39, -1.27]}, "Hf": {"ions_by_number_of_neighbours": {"7": 59, "8": 1}, "shortest_mean_longest_bond_Å": [1.958, 2.154, 2.442], "least_and_most_Bader_charge": [2.71, 2.74]}, "La": {"ions_by_number_of_neighbours": {"7": 3, "8": 3}, "shortest_mean_longest_bond_Å": [2.208, 2.424, 2.947], "least_and_most_Bader_charge": [2.15, 2.16]}, "Ta": {"ions_by_number_of_neighbours": {"7": 6}, "shortest_mean_longest_bond_Å": [1.906, 2.068, 2.282], "least_and_most_Bader_charge": [3.02, 3.06]}}, "within_2.9_Å_of_the_walls": {"O": {"least_and_most_Bader_charge": [-1.39, -1.3]}, "Hf": {"ions_by_number_of_neighbours": {"6": 4, "7": 10}, "shortest_mean_longest_bond_Å": [1.947, 2.147, 2.612], "least_and_most_Bader_charge": [2.7, 2.74]}, "La": {"ions_by_number_of_neighbours": {"8": 1}, "shortest_mean_longest_bond_Å": [2.25, 2.466, 2.752], "least_and_most_Bader_charge": [2.16, 2.16]}, "Ta": {"ions_by_number_of_neighbours": {"6": 1}, "shortest_mean_longest_bond_Å": [1.922, 2.005, 2.136], "least_and_most_Bader_charge": [3.04, 3.04]}}}}, "gap_on_the_k-mesh,_which_misses_Γ,_in_a_single_domain_and_with_the_walls_eV": {"r²SCAN+rVV10": [3.82, 3.78], "HSE06": [4.88, 4.84]}, "structure_in_r²SCAN+rVV10": {"about": "The atoms within 2.9 Å of the plane where the domains were joined, in Å.", "cell": [[5.092, 5.269, 0.0], [-5.092, 5.269, 0.0], [0.331, -0.173, 45.832]], "atoms": ["O 1.991 4.307 -2.337", "O 4.406 3.095 -2.163", "O 1.624 6.930 -2.808", "O -3.390 4.385 -2.362", "O -0.907 3.174 -2.356", "Hf -0.017 -0.170 -1.269", "Hf 2.539 2.607 -1.225", "La 0.076 5.266 -1.255", "Hf -2.575 2.706 -1.209", "O 1.335 1.034 -0.275", "O -1.386 6.767 0.295", "O 1.265 3.542 0.004", "O 3.728 4.148 -0.004", "O 1.385 6.657 0.161", "O -1.203 1.437 -0.062", "O -3.926 3.786 -0.015", "O -1.471 4.066 0.030", "Hf -0.238 2.835 1.232", "Hf -2.743 5.225 1.164", "Hf -0.118 8.092 1.229", "Hf 2.456 5.217 1.201", "O 0.619 4.708 1.892", "O 3.139 3.451 2.444", "O 0.711 7.400 2.880", "O -1.896 0.892 2.836", "O -4.573 4.772 2.156", "O -1.842 3.594 2.427"]}, "run_times": ["r²SCAN+rVV10 relaxation of the unit cell, with starts or steps proposed by the learned potential PET-MAD, and its Berry phases (12 atoms): 73 s on 8 vCPUs (AMD EPYC).", "r²SCAN+rVV10 relaxations and elastic bands of a clean wall in the DFT code, with starts or steps proposed by the learned potential PET-MAD (108 atoms): 2,751 s on 8 vCPUs (AMD EPYC).", "r²SCAN+rVV10 single points, with a search for lower electronic states (108 atoms): 905 s on 8 vCPUs (AMD EPYC).", "r²SCAN+rVV10 relaxations of the alloy's two single domains, in the DFT code, with starts or steps proposed by the learned potential PET-MAD (216 atoms): 1,438 s on 16 vCPUs (Intel Xeon).", "r²SCAN+rVV10 relaxations of the alloy with the wall at one place, in the DFT code, with starts or steps proposed by the learned potential PET-MAD, 5 runs (216 atoms): 460 to 1,535 s each on 16 vCPUs (Intel Xeon).", "r²SCAN+rVV10 elastic bands of one step of the wall, in the DFT code, with starts or steps proposed by the learned potential PET-MAD, 3 runs (216 atoms): 3,785 to 10,150 s each on 16 vCPUs (Intel Xeon).", "r²SCAN+rVV10 single points, with a search for lower electronic states (216 atoms): 6,514 s on 16 vCPUs (Intel Xeon).", "r²SCAN relaxation of the unit cell, with starts or steps proposed by the learned potential PET-MAD, and its Berry phases (12 atoms): 61 s on 8 vCPUs (AMD EPYC).", "r²SCAN single points, with a search for lower electronic states (216 atoms): 10,201 s on 16 vCPUs (Intel Xeon).", "PBEsol relaxation of the unit cell, with starts or steps proposed by the learned potential PET-MAD, and its Berry phases (12 atoms): 63 s on 8 vCPUs (AMD EPYC).", "PBEsol single points, with a search for lower electronic states (216 atoms): 864 s on 16 vCPUs (AMD EPYC).", "LDA relaxation of the unit cell, with starts or steps proposed by the learned potential PET-MAD, and its Berry phases (12 atoms): 55 s on 8 vCPUs (AMD EPYC).", "LDA single points, with a search for lower electronic states (216 atoms): 1,389 s on 16 vCPUs (Intel Xeon).", "HSE06 relaxation of the unit cell, with starts or steps proposed by the learned potential PET-MAD (12 atoms): 63 s on 8 vCPUs (AMD EPYC).", "HSE06 single points, with a search for lower electronic states (216 atoms): 364 s on one H100."]}